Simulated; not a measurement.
{"series": "Core levels after adsorption of PH3 on the metals, nitrides and oxides that meet in selective deposition", "what_changes": "the surface", "about": "These values are gathered from the members' own records, and the series may have further members that aren't given here. A pair of members is compared in the methods that have both. The methods disagree on it if two put it in opposite orders, each by more than any stated margin, and it's otherwise too close to tell if one is within that margin. Signs are counted likewise. A percentage is null where the mean size is within the margin. Agreement between methods doesn't show that they're right.", "quantities": [{"quantity": "P 2p3/2 binding energy from the Fermi level, in eV", "methods_and_checks": ["Plane-wave PAW DFT in VASP 6.6.1, as the difference of total energies with and without a core hole, corrected on a surface for the hole's periodic images. Each functional takes the same structure, which r²SCAN+rVV10 in our DFT code relaxed, mostly from a learned potential's proposal. Each element's binding energies are tied to one measured line, so the functionals' agreement on their size shows little, and it's their changes between members that test them. The runs have a frozen core, and on our test molecules r²SCAN's 2p shifts of Al, Si, P and S were on average 6 to 7% larger than all-electron PySCF's, by up to 0.6 eV, and some metals' were off by as large a share or more. A small shift whose initial- and final-state parts nearly cancel can be off by a larger one. A member with unlike atoms of an element gives the sort that its note names. Unless the quantity names an element, that atom can be of another element from one member to the next, as the one that binds comes first. Outside metals each face has its own zero, its vacuum level, so a change of binding energy between faces includes that of their potentials, and spectra wouldn't show it as it stands. Members can differ in their site and coverage, and their own records have the known errors."], "members": [{"member": "bare Cu(111)", "note": "2p3/2 of P in PH3, bonded to 3 H, and to Cu of the surface; its sort is unchecked against measurements", "r²SCAN": 131.02, "RPBE": 130.98, "PBEsol": 130.91}, {"member": "bare Co(0001)", "note": "2p3/2 of P in PH3, bonded to 3 H, and to 2 Co of the surface; its sort is unchecked against measurements", "r²SCAN": 130.33, "RPBE": 130.31, "PBEsol": 130.28}, {"member": "bare Ru(0001)", "note": "2p3/2 of P in PH3, bonded to 3 H, and to Ru of the surface; its sort is unchecked against measurements", "r²SCAN": 130.65, "RPBE": 130.63, "PBEsol": 130.55}, {"member": "Ru(0001), with a quarter layer of O in hcp hollows (2×2)", "note": "2p3/2 of P in PH3, bonded to 3 H, and to Ru of the surface; its sort is unchecked against measurements", "r²SCAN": 130.5, "RPBE": 130.52, "PBEsol": 130.43}, {"member": "Mo(110), with half a layer of O in threefold hollows (2×1)", "note": "2p3/2 of P in PH3, bonded to 3 H, and to Mo of the surface; its sort is unchecked against measurements", "r²SCAN": 130.76, "RPBE": 130.76, "PBEsol": 130.7}, {"member": "bare W(110)", "note": "2p3/2 of P in PH3, bonded to 3 H, and to W of the surface; its own record has a doubt; its sort is unchecked against measurements", "r²SCAN": 130.64, "RPBE": 130.63, "PBEsol": 130.59}, {"member": "bare TiN(100)", "note": "2p3/2 of P in PH3, bonded to 3 H, and to Ti of the surface; its sort is unchecked against measurements", "r²SCAN": 131.82, "RPBE": 131.68, "PBEsol": 131.69}], "agreement": {"margin": 0.1, "all methods": {"on_each_member's_sign": {"agree": 7, "disagree": 0}, "on_each_pair's_order": {"agree": 20, "disagree": 0, "too_close_to_tell": 1}}, "RPBE against r²SCAN": {"on_each_member's_sign": {"agree": 7, "disagree": 0}, "on_each_pair's_order": {"agree": 20, "disagree": 0, "too_close_to_tell": 1}, "mean_difference": -0.03, "mean_absolute_difference_as_percent_of_the_mean_size": 0.0, "mean_absolute_difference_in_changes_between_members_as_percent_of_their_mean_size": 10.1}, "PBEsol against r²SCAN": {"on_each_member's_sign": {"agree": 7, "disagree": 0}, "on_each_pair's_order": {"agree": 20, "disagree": 0, "too_close_to_tell": 1}, "mean_difference": -0.0814, "mean_absolute_difference_as_percent_of_the_mean_size": 0.1, "mean_absolute_difference_in_changes_between_members_as_percent_of_their_mean_size": 7.1}}}, {"quantity": "shift from free PH3's P bonded to 3 H, in eV", "methods_and_checks": ["Plane-wave PAW DFT in VASP 6.6.1, as the difference of total energies with and without a core hole, corrected on a surface for the hole's periodic images. Each functional takes the same structure, which r²SCAN+rVV10 in our DFT code relaxed, mostly from a learned potential's proposal. Each element's binding energies are tied to one measured line, so the functionals' agreement on their size shows little, and it's their changes between members that test them. The runs have a frozen core, and on our test molecules r²SCAN's 2p shifts of Al, Si, P and S were on average 6 to 7% larger than all-electron PySCF's, by up to 0.6 eV, and some metals' were off by as large a share or more. A small shift whose initial- and final-state parts nearly cancel can be off by a larger one. A member with unlike atoms of an element gives the sort that its note names. Unless the quantity names an element, that atom can be of another element from one member to the next, as the one that binds comes first. Outside metals each face has its own zero, its vacuum level, so a change of binding energy between faces includes that of their potentials, and spectra wouldn't show it as it stands. Members can differ in their site and coverage, and their own records have the known errors."], "members": [{"member": "bare Cu(111)", "note": "2p3/2 of P in PH3, bonded to 3 H, and to Cu of the surface; counted from free PH3's P bonded to 3 H; its sort is unchecked against measurements", "r²SCAN": -1.17, "RPBE": -1.45, "PBEsol": -1.21}, {"member": "bare Co(0001)", "note": "2p3/2 of P in PH3, bonded to 3 H, and to 2 Co of the surface; counted from free PH3's P bonded to 3 H; its sort is unchecked against measurements", "r²SCAN": -1.69, "RPBE": -1.95, "PBEsol": -1.66}, {"member": "bare Ru(0001)", "note": "2p3/2 of P in PH3, bonded to 3 H, and to Ru of the surface; counted from free PH3's P bonded to 3 H; its sort is unchecked against measurements", "r²SCAN": -1.34, "RPBE": -1.54, "PBEsol": -1.32}, {"member": "Ru(0001), with a quarter layer of O in hcp hollows (2×2)", "note": "2p3/2 of P in PH3, bonded to 3 H, and to Ru of the surface; counted from free PH3's P bonded to 3 H; its sort is unchecked against measurements", "r²SCAN": -1.33, "RPBE": -1.5, "PBEsol": -1.3}, {"member": "Mo(110), with half a layer of O in threefold hollows (2×1)", "note": "2p3/2 of P in PH3, bonded to 3 H, and to Mo of the surface; counted from free PH3's P bonded to 3 H; its sort is unchecked against measurements", "r²SCAN": -1.18, "RPBE": -1.38, "PBEsol": -1.18}, {"member": "bare W(110)", "note": "2p3/2 of P in PH3, bonded to 3 H, and to W of the surface; counted from free PH3's P bonded to 3 H; its own record has a doubt; its sort is unchecked against measurements", "r²SCAN": -1.49, "RPBE": -1.72, "PBEsol": -1.54}, {"member": "bare TiN(100)", "note": "2p3/2 of P in PH3, bonded to 3 H, and to Ti of the surface; counted from free PH3's P bonded to 3 H; its sort is unchecked against measurements", "r²SCAN": -2.51, "RPBE": -2.73, "PBEsol": -2.45}, {"member": "hydroxylated monoclinic HfO₂(-111), with 2.3 terminal OH and 2.3 bridging OH per nm²", "note": "2p3/2 of P in PH3, bonded to 3 H, and to Hf of the surface; counted from free PH3's P bonded to 3 H; its sort is unchecked against measurements", "r²SCAN": -0.66, "HSE06": -0.61, "PBEsol": -0.75}], "agreement": {"margin": 0.1, "all methods": {"on_each_member's_sign": {"agree": 8, "disagree": 0}, "on_each_pair's_order": {"agree": 24, "disagree": 0, "too_close_to_tell": 4}}, "PBEsol against r²SCAN": {"on_each_member's_sign": {"agree": 8, "disagree": 0}, "on_each_pair's_order": {"agree": 25, "disagree": 0, "too_close_to_tell": 3}, "mean_difference": -0.005, "mean_absolute_difference_as_percent_of_the_mean_size": 2.8, "mean_absolute_difference_in_changes_between_members_as_percent_of_their_mean_size": 10.2}, "RPBE against r²SCAN": {"on_each_member's_sign": {"agree": 7, "disagree": 0}, "on_each_pair's_order": {"agree": 17, "disagree": 0, "too_close_to_tell": 4}, "mean_difference": -0.223, "mean_absolute_difference_as_percent_of_the_mean_size": 14.6, "mean_absolute_difference_in_changes_between_members_as_percent_of_their_mean_size": 9.2}}}, {"quantity": "shift from the substrate's own line, of a surface atom that the species has changed, in eV", "methods_and_checks": ["Plane-wave PAW DFT in VASP 6.6.1, as the difference of total energies with and without a core hole, corrected on a surface for the hole's periodic images. Each functional takes the same structure, which r²SCAN+rVV10 in our DFT code relaxed, mostly from a learned potential's proposal. Each element's binding energies are tied to one measured line, so the functionals' agreement on their size shows little, and it's their changes between members that test them. The runs have a frozen core, and on our test molecules r²SCAN's 2p shifts of Al, Si, P and S were on average 6 to 7% larger than all-electron PySCF's, by up to 0.6 eV, and some metals' were off by as large a share or more. A small shift whose initial- and final-state parts nearly cancel can be off by a larger one. A member with unlike atoms of an element gives the sort that its note names. Unless the quantity names an element, that atom can be of another element from one member to the next, as the one that binds comes first. Outside metals each face has its own zero, its vacuum level, so a change of binding energy between faces includes that of their potentials, and spectra wouldn't show it as it stands. Members can differ in their site and coverage, and their own records have the known errors."], "members": [{"member": "bare Cu(111)", "note": "2p3/2 of surface Cu bonded to 9 Cu, and to P of the species; its sort is unchecked against measurements", "r²SCAN": 0.37, "RPBE": 0.37, "PBEsol": 0.36}, {"member": "bare Co(0001)", "note": "2p3/2 of surface Co bonded to 9 Co, and to P of the species; its own record has a doubt; its sort is unchecked against measurements", "r²SCAN": -0.06, "RPBE": -0.02, "PBEsol": -0.05}, {"member": "bare Ru(0001)", "note": "3d5/2 of surface Ru bonded to 9 Ru, and to P of the species; its sort is unchecked against measurements", "r²SCAN": -0.28, "RPBE": -0.27, "PBEsol": -0.28}, {"member": "Ru(0001), with a quarter layer of O in hcp hollows (2×2)", "note": "3d5/2 of surface Ru bonded to 9 Ru, and to P of the species; its sort is unchecked against measurements", "r²SCAN": -0.36, "RPBE": -0.33, "PBEsol": -0.34}, {"member": "Mo(110), with half a layer of O in threefold hollows (2×1)", "note": "3d5/2 of surface Mo bonded to O and 10 Mo, and to P of the species; its sort is unchecked against measurements", "r²SCAN": 0.02, "RPBE": 0.0, "PBEsol": -0.01}, {"member": "bare W(110)", "note": "4f7/2 of surface W bonded to 10 W, and to P of the species; its own record has a doubt; its sort is unchecked against measurements", "r²SCAN": -0.42, "RPBE": -0.38, "PBEsol": -0.37}, {"member": "bare TiN(100)", "note": "2p3/2 of surface Ti bonded to 5 N, and to P of the species; its sort is unchecked against measurements", "r²SCAN": 0.01, "RPBE": -0.01, "PBEsol": -0.01}, {"member": "hydroxylated monoclinic HfO₂(-111), with 2.3 terminal OH and 2.3 bridging OH per nm²", "note": "4f7/2 of surface Hf bonded to 6 O, and to P of the species; its sort is unchecked against measurements", "r²SCAN": 0.09, "HSE06": 0.09, "PBEsol": 0.09}], "agreement": {"margin": 0.1, "all methods": {"on_each_member's_sign": {"agree": 4, "disagree": 0, "too_close_to_tell": 4}, "on_each_pair's_order": {"agree": 20, "disagree": 0, "too_close_to_tell": 8}}, "PBEsol against r²SCAN": {"on_each_member's_sign": {"agree": 4, "disagree": 0, "too_close_to_tell": 4}, "on_each_pair's_order": {"agree": 20, "disagree": 0, "too_close_to_tell": 8}, "mean_difference": 0.0025, "mean_absolute_difference_as_percent_of_the_mean_size": 8.7, "mean_absolute_difference_in_changes_between_members_as_percent_of_their_mean_size": 9.4}, "RPBE against r²SCAN": {"on_each_member's_sign": {"agree": 4, "disagree": 0, "too_close_to_tell": 3}, "on_each_pair's_order": {"agree": 16, "disagree": 0, "too_close_to_tell": 5}, "mean_difference": 0.0114, "mean_absolute_difference_as_percent_of_the_mean_size": 10.5, "mean_absolute_difference_in_changes_between_members_as_percent_of_their_mean_size": 9.6}}}]}